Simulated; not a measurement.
{"formula": "In3AlP4", "space_group": "P-43m", "property": "vacancy", "of": {"defect": "Al vacancy", "ends_as": "P on Al's site beside a vacancy of P", "charge": 0}, "method": {"name": "r²SCAN supercell, relaxed in a fixed cell", "program": "dft", "known_error": "In 25 pure metals the vacancy's energy was 0.3 eV from the measured one on average and up to 1.1 eV off, and five vacancies other than O's in compounds with a gap were 0.2 to 1.1 eV too low; no alloy or metallic compound was checked, and of magnetic compounds only two oxides, whose O vacancies were 0.3 and 0.9 eV too high."}, "notes": ["It is in a supercell of 64 atoms that repeats every 11.6 Å.", "In the compound the chemical potential of Al is at most its element's, and wherever it is lower, the vacancy costs less by as much.", "Only the neutral defect was calculated, though in a crystal with a gap a charged one may cost less.", "The remaining notes are on the crystal's structure and ground state.", "The gap in r²SCAN is typically 20 to 30% too narrow, by our tests."], "caution": "Some of these results are doubtful; see the notes after them.", "values": {"formation_energy_with_its_atom_put_in_its_element_eV": 4.52, "the_same_with_no_atom_moved_eV": 5.71, "element_as": "fcc Al (space group Fm-3m)", "change_of_net_moment_muB": null}, "structure": {"cell": {"a": 5.793}, "sites": [["In", "3c", 0, 0.5, 0.5], ["Al", "1a", 0, 0, 0], ["P", "4e", 0.2386, 0.2386, 0.2386]], "relaxed_in": "r²SCAN", "starting_structure": "a calculated one from the Alexandria database"}, "ground_state": {"method": "r²SCAN", "program": "dft", "energy_above_hull_meV_per_atom": 9, "magnetic_order": "none"}, "notes_on_the_results": {"notes": ["The energy with no atom moved is rough, since it adds the gain by relaxing as found on the relaxation's coarser k-points.", "Relaxing moves the nearest atoms: 4 P by 0.11 to 2.36 Å inwards. One P atom moves into the empty site and leaves its own, so the defect is an antisite beside a vacancy of P. The distances that shorten by 0.4 Å or more, to under 3.6 Å, are 3 P–P from 3.91 to 2.27 Å and 2 In–In from 4.10 to 3.17 Å.", "It has no moment in this cell, where both spins share an odd number of electrons equally, though a lone vacancy would have at least one unpaired. The crystal's gap in r²SCAN is 1.69 eV, and the vacancy leaves 1.0 electrons in it, about 1.3 eV above the valence band, and 1.0 empty states in it, about 1.3 eV above the valence band.", "The final run's finer k-points raised the vacancy's energy by 0.08 eV, which is included. A learned potential (PET-OMat) gave DFT its first guess, and found no other low minimum by pushing the atoms around this vacancy. Two further starting structures for DFT had a new bond between two of the vacancy's anions, or one anion moved into the empty site. One of the second kind gave the lowest form. Such a search can miss a still lower form. Also relaxed: the same site from its first guess, 1.07 eV higher (its largest move is P's 0.10 Å)."]}, "run_times": {"this_property": ["The learned potential PET-OMat, relaxations of a supercell with a vacancy (63 atoms, 1 defect position): 25 s on 16 vCPUs (Intel Xeon).", "r²SCAN relaxation in a fixed cell, 4 runs (63 atoms, 4 k-points): from 16 s (5 steps) to 40 s (spin-polarised, 4 steps) on 16 vCPUs (AMD EPYC), summing to 2.0 min.", "r²SCAN relaxation in a fixed cell, 2 runs (4 k-points): 75 s (64 atoms, 6 steps) and 3.0 min (63 atoms, 9 steps) on 4 vCPUs (Intel Xeon).", "r²SCAN single point, 11 runs: from 5 s (8 atoms, 32 k-points) to 10 min (63 atoms, 3×3×3 k-mesh) on 4 vCPUs, summing to 19 min.", "r²SCAN single point, 7 runs (63 atoms, spin-polarised): from 24 s to 47 s (both of those: 4 k-points) on 16 vCPUs (AMD EPYC), summing to 4.2 min.", "Together these used 3.3 vCPU-hours.", "Its runs, timed or not, include those on the perfect crystal, but not any shared ones behind its element's energy."]}}